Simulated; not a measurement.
{"material": "amorphous Sn₅₈Zn₃₀In₁₂ oxide", "family": "amorphous oxide semiconductors", "design": {"base": "Sn", "second": "In", "second_percent": 12, "third": "Zn", "third_percent": 30, "fourth": null, "fourth_percent": 0}, "nominal_atomic_percent": {"In": 4.55, "O": 62.12, "Sn": 21.97, "Zn": 11.36}, "method": "One cell of this glass, which learned potentials quenched from the melt and DFT then relaxed. One cell's values scatter about the glass's. Springs kept the hot anions from pairing. So fast a quench leaves more disorder than a real glass has, and the composition may really crystallise or unmix. VASP then calculated the cells in r²SCAN+rVV10 at one k-point, without spin. A cell counts as relaxed if no force is over 0.15 eV/Å. A learned potential proposes how the ions follow a strain or a field, and directions in which it slides are pinned. That can leave one cell's modulus a fifth too high. The moduli are Voigt's averages, an upper bound. Neighbours are counted within 1.32 times the cation's usual distance to its three nearest anions, and their means are over the cations. The mean bond length averages each kind of bond's median. The formation energy is from the elements' crystals and molecules, whose runs had their own cutoff and k-meshes, with no correction. The electrons' responses are plain r²SCAN's. ε∞ is from our DFT code, by perturbation theory on a 3×3×3 mesh, with the cells as VASP had relaxed them. The ions' part of κ is VASP's, with Born charges from a finite field at one k-point. The spectrum is VASP's, of independent electrons on a 3×3×3 mesh, with the empty bands raised by HSE06's shift. Tauc's line is fitted where α is 30,000 to 200,000 per cm, and no gap is given where it ends well below the cells' lowest transitions. The index is at 633 nm, from our DFT code's ε∞, with that spectrum's dispersion.", "check_against_measurements": {"summary": "Against measurements on dense films and bulk glasses of oxides and oxynitrides, this method's mean error, and its root-mean-square error in a change, were: density 1% low and 5% (45 cases); Young's modulus 18% low and 21% (29 cases); index 1% high and 3% (34 cases); dielectric constant κ 3% low and 37% (76 cases); Tauc gap 13% low and 23% (31 cases, and 1 with no value). Over amorphous materials of all sorts, they were 1% high and 2% for 50 bond lengths, and 1% high and 13% for 53 coordination numbers. No formation energy or thermal conductivity was compared. Those cases had ε∞ from VASP's finite field at one k-point, so the index and κ with our DFT code's ε∞ haven't been compared with measurements.", "properties": {"density": {"bar": "met", "least_change_taken_as_resolved": "12%"}, "Young's modulus": {"bar": "missed, with an error in a change of 21% (23% among films), against a bar of 11% and 64% for predicting no change", "least_change_taken_as_resolved": "26%"}, "refractive index": {"bar": "missed, with an error in a change of 4.1% among films, against a bar of 3.5% and 19% for predicting no change", "least_change_taken_as_resolved": "7%"}, "dielectric constant κ": {"bar": "missed, with an error in a change of 37% (45% among films), against a bar of 15% and 90% for predicting no change", "least_change_taken_as_resolved": "57%"}, "mean bond length": {"bar": "missed, with an error in a change of 2.7% among films, against a bar of 2% and 22% for predicting no change", "least_change_taken_as_resolved": "4%"}, "mean coordination number": {"bar": "missed, with an error in a change of 13% (15% among films), against a bar of 10% and 69% for predicting no change", "least_change_taken_as_resolved": "17%"}}}, "atoms_in_the_cell": {"In": 6, "O": 64, "Sn": 22, "Zn": 11}, "density_g_per_cm3": 6.395, "youngs_modulus_gpa": 121.315, "mean_coordination": 5.308, "mean_bond_length_angstrom": 2.061, "formation_energy_ev_per_atom": -1.726, "static_dielectric_constant": 14.675, "refractive_index": 2.12, "bulk_modulus_gpa": 111.741, "shear_modulus_gpa": 45.986, "electronic_dielectric_constant": 4.255, "hse06_gap_between_levels_at_gamma_ev": 2.237, "failures": [], "structure_from_the_learned_potential": {"cubic_cell_side_angstrom": 10.954, "positions_angstrom": {"In": [[7.527, 4.595, 9.555], [9.363, 5.242, 6.419], [2.207, 1.198, 5.082], [1.455, 9.473, 7.459], [2.194, 2.972, 1.947], [10.55, 0.96, 2.446]], "O": [[10.88, 10.773, 4.202], [5.853, 10.833, 2.746], [0.145, 5.48, 4.727], [8.052, 0.336, 4.469], [2.954, 2.895, 6.19], [2.67, 5.687, 1.202], [9.438, 9.875, 2.229], [4.036, 0.505, 4.476], [6.943, 9.471, 0.778], [9.108, 0.864, 7.027], [8.21, 3.507, 6.058], [7.733, 4.4, 0.692], [0.303, 4.504, 7.102], [6.309, 3.582, 8.23], [8.769, 10.864, 10.135], [3.746, 0.337, 0.405], [2.31, 6.909, 3.48], [10.628, 5.85, 1.601], [1.972, 9.087, 5.251], [1.972, 8.324, 0.327], [3.846, 6.873, 9.594], [7.51, 8.831, 9.158], [6.04, 6.994, 7.309], [5.871, 1.859, 6.312], [7.511, 8.4, 3.84], [6.527, 2.341, 3.657], [6.919, 0.286, 8.219], [4.906, 7.406, 4.682], [7.993, 7.01, 1.673], [8.505, 8.917, 6.243], [1.348, 5.697, 9.577], [10.548, 9.778, 8.318], [0.853, 7.341, 7.156], [4.998, 9.471, 9.732], [5.252, 4.466, 5.585], [10.401, 3.622, 10.833], [1.936, 0.987, 2.89], [7.852, 6.132, 5.279], [8.605, 4.637, 3.347], [10.267, 8.267, 10.674], [10.301, 7.94, 4.17], [9.253, 5.34, 8.556], [1.617, 0.519, 6.909], [0.215, 0.637, 0.423], [3.427, 4.694, 8.263], [5.722, 9.704, 5.717], [2.646, 5.859, 5.865], [3.376, 8.395, 7.452], [8.579, 2.72, 9.132], [2.589, 4.27, 3.717], [6.33, 1.438, 0.091], [5.097, 7.432, 1.627], [4.013, 2.001, 8.839], [1.919, 10.41, 9.31], [0.203, 3.148, 2.481], [3.115, 9.435, 2.642], [6.613, 6.394, 10.225], [5.746, 5.142, 3.081], [8.921, 2.004, 1.452], [4.202, 2.358, 1.956], [2.562, 3.177, 10.823], [0.478, 2.421, 5.203], [0.325, 2.224, 8.796], [5.081, 4.3, 0.016]], "Sn": [[7.563, 2.095, 7.456], [6.651, 10.616, 10.111], [4.122, 5.608, 4.338], [2.663, 6.569, 7.857], [9.127, 9.656, 4.293], [10.926, 4.255, 9.035], [1.471, 4.099, 5.518], [8.655, 10.022, 7.944], [8.725, 8.684, 0.787], [9.522, 4.093, 1.656], [9.762, 1.663, 10.388], [3.907, 0.368, 2.407], [4.591, 3.269, 7.253], [6.999, 4.093, 4.489], [1.013, 7.295, 5.123], [5.71, 7.752, 9.061], [6.739, 7.89, 5.674], [4.473, 2.225, 10.842], [3.129, 7.617, 1.742], [6.097, 0.551, 4.76], [6.343, 5.8, 1.219], [3.291, 5.032, 10.344]], "Zn": [[1.437, 9.841, 3.496], [10.846, 1.522, 6.861], [0.251, 9.936, 10.244], [8.842, 6.66, 3.464], [7.053, 1.544, 1.977], [3.944, 8.928, 5.61], [3.225, 9.662, 10.414], [0.551, 6.86, 0.123], [1.096, 5.433, 2.771], [6.188, 8.882, 2.497], [2.165, 1.311, 8.748]]}}, "structure_relaxed_by_dft": {"cubic_cell_side_angstrom": 10.941, "positions_angstrom": {"In": [[7.529, 4.591, 9.537], [9.365, 5.236, 6.405], [2.206, 1.192, 5.081], [1.462, 9.471, 7.455], [2.19, 2.975, 1.941], [10.533, 0.972, 2.465]], "O": [[10.858, 10.765, 4.213], [5.841, 10.825, 2.738], [0.131, 5.477, 4.729], [8.045, 0.35, 4.426], [2.956, 2.895, 6.17], [2.646, 5.676, 1.202], [9.445, 9.851, 2.224], [4.026, 0.485, 4.477], [6.935, 9.471, 0.788], [9.096, 0.848, 7.006], [8.213, 3.497, 6.058], [7.717, 4.385, 0.688], [0.32, 4.484, 7.097], [6.303, 3.578, 8.224], [8.766, 10.852, 10.122], [3.765, 0.328, 0.4], [2.282, 6.911, 3.471], [10.586, 5.858, 1.606], [1.967, 9.086, 5.25], [1.962, 8.316, 0.317], [3.84, 6.874, 9.587], [7.513, 8.806, 9.149], [6.016, 6.985, 7.286], [5.865, 1.85, 6.308], [7.503, 8.392, 3.827], [6.501, 2.35, 3.655], [6.91, 0.283, 8.213], [4.891, 7.404, 4.663], [7.968, 6.992, 1.666], [8.489, 8.913, 6.231], [1.346, 5.692, 9.559], [10.543, 9.742, 8.314], [0.851, 7.329, 7.153], [5.003, 9.459, 9.715], [5.246, 4.464, 5.584], [10.389, 3.627, 10.826], [1.926, 0.987, 2.889], [7.84, 6.119, 5.278], [8.598, 4.623, 3.349], [10.252, 8.255, 10.66], [10.291, 7.932, 4.17], [9.25, 5.334, 8.539], [1.615, 0.529, 6.908], [0.229, 0.645, 0.447], [3.436, 4.694, 8.25], [5.728, 9.695, 5.712], [2.647, 5.855, 5.855], [3.377, 8.386, 7.44], [8.571, 2.71, 9.126], [2.59, 4.267, 3.706], [6.331, 1.447, 0.086], [5.077, 7.419, 1.607], [4.016, 1.998, 8.825], [1.922, 10.403, 9.305], [0.205, 3.166, 2.484], [3.107, 9.422, 2.631], [6.598, 6.377, 10.206], [5.737, 5.139, 3.076], [8.913, 1.996, 1.454], [4.194, 2.355, 1.954], [2.553, 3.171, 10.802], [0.474, 2.414, 5.187], [0.321, 2.214, 8.797], [5.064, 4.301, 0.03]], "Sn": [[7.56, 2.086, 7.45], [6.645, 10.608, 10.105], [4.12, 5.596, 4.33], [2.665, 6.562, 7.842], [9.112, 9.645, 4.286], [10.919, 4.247, 9.024], [1.467, 4.092, 5.501], [8.656, 10.001, 7.94], [8.711, 8.667, 0.787], [9.5, 4.09, 1.655], [9.764, 1.66, 10.384], [3.892, 0.364, 2.405], [4.59, 3.263, 7.242], [6.995, 4.091, 4.492], [1.015, 7.291, 5.121], [5.711, 7.739, 9.044], [6.73, 7.877, 5.656], [4.473, 2.225, 10.828], [3.11, 7.608, 1.74], [6.088, 0.554, 4.748], [6.326, 5.784, 1.214], [3.281, 5.03, 10.33]], "Zn": [[1.425, 9.825, 3.49], [10.829, 1.528, 6.852], [0.276, 9.919, 10.263], [8.841, 6.648, 3.451], [7.047, 1.534, 1.981], [3.941, 8.938, 5.59], [3.233, 9.637, 10.392], [0.539, 6.843, 0.118], [1.077, 5.423, 2.765], [6.16, 8.865, 2.495], [2.164, 1.315, 8.741]]}}, "run_times": ["r²SCAN response to a field in our DFT code, 4 runs (98 to 103 atoms): 27 to 31 s each on one H100."]}